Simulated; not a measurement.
{"case": "Zr in place of Ti at the interface of C54-TiSi₂(311) on Si(111)", "method": "The results below are calculated by density functional theory, and not measured. Each follows the name of its functional. The learned potential PET-MAD relaxed 257 starting structures. From its lowest and displacements of the best, r²SCAN in our DFT code (PAW, 500 eV, Gaussian smearing of 0.1 eV) relaxed 19 to 0.02 eV/Å on a shifted 3×2 k-mesh, and gave the listed sites' values on 6×4. The slab has a dipole correction. Its two ends are held, at the distance that PET-MAD's relaxation or else the clean cell gave, unless r²SCAN's stress across it was over 0.3 GPa and so reset that. HSE06, also in our DFT code, ran on the whole cell at r²SCAN's structures. Its value is its difference from r²SCAN on 4×3, added to r²SCAN's. Taking that on 3×2 instead moves the energies and shifts that are given by up to 0.01 eV. For 3 of HSE06's sites our DFT code warned that a state with a gap or unpaired electrons might lie lower, which wasn't pursued. Band edges are the bulk crystal's in the same functional, placed in the cell by the potential at its atoms. For the lower density, only each region's lowest site, and any undistorted rival of a distorted one, were relaxed again by r²SCAN in a wider cell, with spin where they had it and values on 2×3. The meshes leave a change of under about 0.03 eV between the densities unresolved. A site has spin only where a moment is given. Nothing has spin–orbit coupling.", "check_against_measurements": "This method failed its check against measurements: r²SCAN missed 14 segregation and partition energies at silicides and germanides by 0.46 eV (root mean square), against 0.28 eV for guessing zero, though nearly all of those rest on one study each and about half weren't at equilibrium. Its shifts at the lowest site missed 22 measured changes in the effective barrier, mostly at unknown densities of dopant, by 0.26 eV, against 0.29 eV for guessing no change, and had the right sign for only 11 of the 15 that were 0.1 eV or more. No measurement tested the segregation energy from the semiconductor's interior, which site is lowest, the barriers themselves, or any value in HSE06 or at the lower density.", "numerical_checks": "In 24 cases at contacts, r²SCAN single points in VASP came within 0.08 eV of our DFT code's for one segregation energy each and any shift, and a finer k-mesh moved those by up to 0.04 eV. A longer search found no lower site for that energy but for a form of Se in Si that only a dense sheet can take. A slab thinner by a fifth moved four dopants' energies at one contact by up to 0.07 eV from the semiconductor's interior and 0.13 eV from the metal's.", "limits": "This is one ordered interface at 0 K, with one dopant atom in each cell. It has no steps, dislocations, vacancies, clusters or second phases, which can dominate a real sample, and nothing tests whether so much of the dopant would dissolve.", "interface": "Calculated figures here are r²SCAN's, unless another method is named. C54-TiSi₂ (space group Fddd, with a = 8.23, b = 4.78 and c = 8.52 Å before straining) is laid with its (311) face on Si(111), and its [−1 2 1] direction along the semiconductor's [1 0 −1]. The semiconductor has r²SCAN's own lattice, and the contact is strained to fit it, by +1.2% along that direction and +4.1% across it, with a shear strain of 0.7%. That leaves it under a mean tension of 6.1 GPa, which a relaxed film lacks. That stress lowers a dopant's energy inside the contact by about 0.19 eV for each 5 Å³ that it adds, and does the opposite for one that shrinks the crystal. This orientation was picked because it fits a small cell, and needn't be the one in which a real film grows. The Si ends in a plane of 6 Si. The next plane has 8 Si and 4 Ti, and the one over it 8 Si and 4 Ti. The bonds from the semiconductor to the contact, up to 1.2 times the sum of the covalent radii, are 10 Si–Ti of 2.58 to 3.19 Å and 5 Si–Si of 2.35 to 2.54 Å. The slab has 29 Å of the semiconductor under 14 Å of the contact. The contact's far face is held on the strained crystal's sites, and is bare. Hydrogen closes every bond of the semiconductor's far face. The learned potential PET-MAD searched over where each crystal ends and how the two lie, with single atoms of Ti and Si added or removed, and r²SCAN relaxed 10 of its lowest structures. The lowest of those was taken. Short anneals with that potential then found no lower arrangement of the same atoms. The search may have missed a lower structure, and kept only abrupt ones, so any mixing or further reaction of the two crystals is left out. The structure wasn't compared with a measured one.", "definitions": "The segregation energy is that of the cell with Zr on the lowest site found at the interface, less that with it on the lowest found in one side's interior, both in place of Ti. It is negative where the dopant prefers the interface, which reaches from about 3.1 Å under the boundary to 4.5 Å over it. The boundary is the height at which Si, below, meets C54-TiSi₂. The energies in sites count from that lowest site at the interface. Every cell is neutral and has one dopant, so in an interior too the dopants form a sheet. Its carriers can pass to the other side, 1 to 2 nm away, so that reference isn't a bulk crystal's at a set Fermi level. The shift is the doped cell's barrier for electrons less the clean cell's, from the electrostatic potential at the deep atoms of each side, so that it includes any band bending in the first 1 to 2 nm. The barrier for holes changes by as much the other way. A barrier lies between the Fermi level and a band edge of bulk Si, and is negative where the Fermi level is in that band. Zr was also tried in place of Si or as an interstitial, with DFT only where the potential put that near the lowest. Sites that replace different atoms are compared at the chemical potentials that the crystals Si and TiSi₂ set.", "warnings": ["In r²SCAN the fit leaves C54-TiSi₂ under a mean tension of 6.1 GPa, which can move a misfitting dopant's energy there by tenths of an eV from a relaxed film's."], "dopant_density_in_1e14_per_cm2": 1.3, "segregation_energy_eV": {"from the interior of C54-TiSi₂": {"r2SCAN": -0.22, "HSE06": -0.19}}, "electron_barrier_shift_eV": {"r2SCAN": 0.0, "HSE06": 0.0}, "lowest_site_at_the_interface": {"relaxed_in": "r2SCAN", "place": "the first atomic layer of C54-TiSi₂", "sort": "in place of Ti", "height_over_the_boundary_A": 1.2, "neighbours": "10 Si at 2.64 to 3.17 Å and 3 Ti at 3.15 to 3.40 Å", "replaces_atom": 145}, "barriers_eV": {"r2SCAN": {"clean": {"for electrons": 0.29, "for holes": 0.49}, "doped": {"for electrons": 0.29, "for holes": 0.49}}, "HSE06": {"clean": {"for electrons": 0.42, "for holes": 0.73}, "doped": {"for electrons": 0.42, "for holes": 0.73}}}, "at_a_lower_density_in_r2SCAN": {"dopant_density_in_1e14_per_cm2": 0.43, "segregation_energy_eV": {"from the interior of C54-TiSi₂": -0.23}, "electron_barrier_shift_eV": 0.0, "neighbours_at_the_interface": "10 Si at 2.65 to 3.20 Å and 3 Ti at 3.19 to 3.40 Å"}, "over_all_sorts_of_site_in_r2SCAN": {"lowest_sort": {"at the interface": "in place of Ti", "inside Si": "as an interstitial", "inside C54-TiSi₂": "in place of Ti"}, "segregation_energy_eV": {"from the interior of Si": -3.92, "from the interior of C54-TiSi₂": -0.22}, "electron_barrier_shift_eV": 0.0}, "sites": [{"relaxed_in": "r2SCAN", "place": "the interior of Si", "sort": "as an interstitial", "height_over_the_boundary_A": -12.9, "neighbours": "10 Si at 2.49 to 2.85 Å", "counts_as_the_interface": false, "energy_eV": {"r2SCAN": 3.92}, "raises_the_upper_ends_levels_against_the_lowers_by_eV": {"r2SCAN": 0.14}}, {"relaxed_in": "r2SCAN", "place": "the first atomic layer of C54-TiSi₂", "sort": "in place of Ti", "height_over_the_boundary_A": 0.7, "neighbours": "11 Si at 2.67 to 3.00 Å and 2 Ti at 3.21 to 3.25 Å", "replaces_atom": 146, "counts_as_the_interface": true, "energy_eV": {"r2SCAN": 0.0, "HSE06": -0.01}, "electron_barrier_shift_eV": {"r2SCAN": 0.0, "HSE06": -0.01}}, {"relaxed_in": "r2SCAN", "place": "the first atomic layer of C54-TiSi₂", "sort": "in place of Ti", "height_over_the_boundary_A": 1.1, "neighbours": "11 Si at 2.65 to 3.15 Å and 3 Ti at 3.25 to 3.43 Å", "replaces_atom": 127, "counts_as_the_interface": true, "energy_eV": {"r2SCAN": 0.01}, "electron_barrier_shift_eV": {"r2SCAN": -0.04}}, {"relaxed_in": "r2SCAN", "place": "the first atomic layer of C54-TiSi₂", "sort": "in place of Ti", "height_over_the_boundary_A": 1.2, "neighbours": "10 Si at 2.64 to 3.17 Å and 3 Ti at 3.15 to 3.40 Å", "replaces_atom": 145, "counts_as_the_interface": true, "energy_eV": {"r2SCAN": 0.0, "HSE06": 0.0}, "electron_barrier_shift_eV": {"r2SCAN": 0.0, "HSE06": 0.0}}, {"relaxed_in": "r2SCAN", "place": "the second atomic layer of C54-TiSi₂", "sort": "in place of Ti", "height_over_the_boundary_A": 3.5, "neighbours": "10 Si at 2.68 to 2.95 Å and 4 Ti at 3.16 to 3.39 Å", "replaces_atom": 133, "counts_as_the_interface": true, "energy_eV": {"r2SCAN": 0.12}, "electron_barrier_shift_eV": {"r2SCAN": 0.0}}, {"relaxed_in": "r2SCAN", "place": "the interior of C54-TiSi₂", "sort": "in place of Ti", "height_over_the_boundary_A": 7.6, "neighbours": "10 Si at 2.67 to 2.85 Å and 4 Ti at 3.14 to 3.33 Å", "replaces_atom": 188, "counts_as_the_interface": false, "energy_eV": {"r2SCAN": 0.26}}, {"relaxed_in": "r2SCAN", "place": "the interior of C54-TiSi₂", "sort": "in place of Ti", "height_over_the_boundary_A": 10.4, "neighbours": "10 Si at 2.67 to 2.89 Å and 4 Ti at 3.15 to 3.33 Å", "replaces_atom": 193, "counts_as_the_interface": false, "energy_eV": {"r2SCAN": 0.22, "HSE06": 0.19}}], "change_in_an_electrons_potential_energy": {"about": "In r²SCAN, with the dopant on that lowest site: the median over the other atoms in slices of 4 Å, against the deep atoms of Si.", "height_over_the_boundary_A": [-30, -27, -23, -18, -14, -10, -6, -1, 2, 6, 9, 14], "eV": [0.0, 0.0, 0.0, 0.0, 0.0, 0.0, 0.0, -0.01, 0.0, 0.0, 0.0, 0.0]}, "structures": {"about": "Cartesian positions in Å, both relaxed in r²SCAN. The doped one has the lowest site at the interface, and began from PET-MAD's relaxed structure. Atoms count from 1.", "cell": [[-7.6993, 0.0, 0.0], [1.9248, -10.0016, 0.0], [0.0, 0.0, 59.6042]], "boundary_z": 38.16, "held_atoms": [1, 2, 8, 9, 15, 16, 22, 23, 29, 30, 36, 37, 43, 44, 45, 46, 47, 48, 181, 182, 183, 184, 185, 186, 205, 206, 207, 208, 209, 210], "clean": ["Si -0.005 -6.665 7.995", "Si -5.780 -5.554 8.754", "Si -5.777 -5.553 11.109", "Si -3.852 -4.442 11.896", "Si -3.850 -4.442 14.253", "Si -1.925 -3.331 15.039", "Si -1.923 -3.331 17.396", "Si -1.930 -3.331 7.995", "Si -0.005 -2.219 8.755", "Si -0.002 -2.219 11.110", "Si -5.777 -1.108 11.897", "Si -5.774 -1.108 14.254", "Si -1.925 -9.999 15.041", "Si -1.922 -9.998 17.399", "Si -3.855 -6.665 7.995", "Si -1.930 -5.553 8.755", "Si -1.927 -5.553 11.110", "Si -0.002 -4.443 11.897", "Si 0.000 -4.442 14.254", "Si -5.774 -3.331 15.040", "Si -5.772 -3.331 17.397", "Si -5.780 -3.331 7.995", "Si -3.855 -2.220 8.755", "Si -3.852 -2.219 11.110", "Si -1.927 -1.108 11.897", "Si -1.925 -1.108 14.254", "Si 1.925 -9.999 15.040", "Si 1.927 -9.998 17.398", "Si 1.920 -9.999 7.996", "Si -3.855 -8.887 8.755", "Si -3.852 -8.887 11.110", "Si -1.927 -7.776 11.897", "Si -1.925 -7.776 14.254", "Si 0.000 -6.665 15.041", "Si 0.003 -6.665 17.399", "Si -1.930 -9.999 7.996", "Si -0.005 -8.887 8.755", "Si -0.002 -8.887 11.110", "Si -5.777 -7.776 11.897", "Si -5.775 -7.776 14.254", "Si -3.849 -6.665 15.040", "Si -3.847 -6.664 17.398", "H -0.006 -6.665 6.500", "H -1.930 -3.330 6.500", "H -3.855 -6.665 6.500", "H -5.780 -3.330 6.500", "H 1.920 -9.999 6.501", "H -1.930 -9.998 6.501", "Si 0.002 -2.221 18.182", "Si 0.005 -2.221 20.539", "Si -5.770 -1.110 21.323", "Si -5.767 -1.110 23.679", "Si -1.918 -10.000 24.461", "Si -3.841 0.002 26.814", "Si 0.009 -8.898 27.601", "Si 0.013 -8.905 29.954", "Si -5.770 -7.782 30.723", "Si 0.003 -8.887 18.186", "Si 0.005 -8.887 20.544", "Si -5.769 -7.776 21.330", "Si -5.766 -7.776 23.689", "Si -3.843 -6.662 24.479", "Si -3.843 -6.660 26.840", "Si -1.912 -5.556 27.627", "Si -1.909 -5.555 29.989", "Si 0.002 -4.428 30.797", "Si -3.847 -2.221 18.183", "Si -3.844 -2.221 20.540", "Si -1.919 -1.110 21.326", "Si -1.917 -1.111 23.683", "Si 0.009 0.000 24.467", "Si -7.688 -0.001 26.822", "Si -3.839 -8.890 27.604", "Si -3.837 -8.890 29.958", "Si -1.905 -7.797 30.741", "Si -3.847 -8.887 18.184", "Si -3.845 -8.887 20.542", "Si -1.921 -7.775 21.329", "Si -1.920 -7.774 23.686", "Si 0.007 -6.666 24.473", "Si 0.008 -6.667 26.831", "Si -5.773 -5.549 27.622", "Si -5.778 -5.544 29.981", "Si -3.842 -4.434 30.739", "Si -5.771 -5.554 18.186", "Si -5.769 -5.553 20.544", "Si -3.844 -4.442 21.332", "Si -3.841 -4.440 23.691", "Si -1.914 -3.332 24.478", "Si -1.910 -3.331 26.839", "Si 0.013 -2.216 27.630", "Si 0.019 -2.213 29.995", "Si -5.746 -1.100 30.770", "Si -1.922 -5.553 18.185", "Si -1.920 -5.552 20.543", "Si 0.005 -4.442 21.329", "Si 0.008 -4.442 23.688", "Si -5.767 -3.329 24.475", "Si -5.765 -3.327 26.835", "Si -3.836 -2.214 27.612", "Si -3.829 -2.212 29.968", "Si -1.910 -1.112 30.788", "Si -5.774 -7.790 33.065", "Si -3.840 -6.678 33.782", "Si -3.822 -6.613 36.098", "Si -1.895 -5.645 37.032", "Si -0.009 -4.413 33.170", "Si -5.750 -3.319 33.932", "Si -5.720 -3.273 36.301", "Si -3.899 -2.225 37.466", "Si -1.898 -7.793 33.095", "Si 0.013 -6.664 33.854", "Si 0.045 -6.677 36.198", "Si -5.753 -5.545 36.970", "Si -3.858 -4.438 33.085", "Si -1.975 -3.354 33.979", "Si -1.959 -3.311 36.371", "Si 0.027 -2.187 37.013", "Si -5.744 -1.105 33.135", "Si -3.814 -0.003 33.952", "Si -3.743 -0.004 36.336", "Si 0.174 -8.879 37.071", "Si -1.901 -1.131 33.165", "Si -5.744 -9.991 33.901", "Si -5.620 -9.974 36.257", "Si -3.748 -8.755 37.034", "Ti -0.585 -0.309 39.518", "Ti -2.727 -4.400 39.128", "Si -2.671 -1.862 39.653", "Si -5.151 -3.692 39.618", "Si -0.505 -2.902 39.192", "Si -5.870 -1.144 39.292", "Ti -2.636 -8.344 41.699", "Ti -6.647 -2.582 41.297", "Si -4.844 -9.995 41.819", "Si -1.324 -1.669 41.788", "Si -4.409 -0.908 41.263", "Si -0.223 -9.242 41.332", "Ti 1.183 -6.410 44.045", "Ti -2.875 -0.623 43.548", "Si -1.046 -8.055 44.082", "Si -3.338 -9.756 44.017", "Si 1.277 -8.969 43.523", "Si -4.125 -7.315 43.566", "Ti 0.369 -5.284 39.558", "Ti -1.804 -9.588 38.938", "Si -1.866 -6.865 39.484", "Si -4.200 -8.688 39.406", "Si 0.282 -7.881 39.244", "Si -4.886 -6.035 39.141", "Ti -3.541 -3.333 41.757", "Ti -5.676 -7.571 41.178", "Si -5.774 -5.000 41.865", "Si -0.390 -6.683 41.729", "Si -3.433 -5.894 41.279", "Si -1.154 -4.240 41.383", "Ti 0.225 -1.395 44.049", "Ti -1.895 -5.629 43.549", "Si -2.006 -3.050 44.100", "Si -4.299 -4.763 44.017", "Si 0.313 -3.971 43.532", "Si -5.082 -2.299 43.587", "Ti -2.744 -4.474 46.310", "Ti -4.871 -8.693 45.804", "Si -4.969 -6.126 46.361", "Si 0.439 -7.808 46.278", "Si -2.665 -7.044 45.759", "Si -0.352 -5.357 45.844", "Ti -6.671 -2.546 48.572", "Ti -1.094 -6.762 48.063", "Si -1.200 -4.192 48.609", "Si -3.480 -5.863 48.547", "Si -6.568 -5.115 48.041", "Si -4.277 -3.416 48.095", "Ti -2.899 -0.589 50.856", "Ti -5.016 -4.821 50.359", "Si -5.063 -2.253 50.893", "Si 0.284 -3.974 50.809", "Si -2.791 -3.169 50.309", "Si -0.483 -1.494 50.405", "Ti -4.902 -8.685 53.062", "Ti -1.255 -2.908 52.556", "Si -1.350 -0.335 53.104", "Si -3.643 -2.025 53.033", "Si -6.732 -1.256 52.513", "Si -2.514 -9.568 52.584", "Ti -1.781 -9.472 46.307", "Ti -5.828 -3.692 45.814", "Si -5.926 -1.121 46.362", "Si -0.515 -2.813 46.288", "Si -3.613 -2.041 45.768", "Si -1.316 -0.356 45.839", "Ti -5.710 -7.545 48.574", "Ti -2.056 -1.761 48.064", "Si -0.240 -9.191 48.608", "Si -4.445 -0.860 48.547", "Si -7.531 -0.113 48.039", "Si -3.319 -8.417 48.092", "Ti -1.937 -5.592 50.855", "Ti -4.053 -9.821 50.362", "Si -4.098 -7.254 50.894", "Si 1.243 -8.979 50.807", "Si -1.828 -8.170 50.308", "Si 0.481 -6.492 50.409", "Ti -5.864 -3.684 53.062", "Ti -0.293 -7.909 52.556", "Si -0.388 -5.336 53.104", "Si -2.681 -7.026 53.033", "Si -5.769 -6.257 52.513", "Si -3.476 -4.567 52.584"], "doped": ["Si -0.005 -6.665 7.948", "Si -5.780 -5.554 8.707", "Si -5.769 -5.546 11.062", "Si -3.843 -4.434 11.850", "Si -3.834 -4.428 14.207", "Si -1.908 -3.317 14.993", "Si -1.899 -3.311 17.350", "Si -1.930 -3.331 7.948", "Si -0.005 -2.219 8.708", "Si 0.006 -2.212 11.063", "Si -5.767 -1.100 11.851", "Si -5.758 -1.094 14.208", "Si -1.908 -9.984 14.995", "Si -1.898 -9.978 17.353", "Si -3.855 -6.665 7.948", "Si -1.930 -5.553 8.708", "Si -1.919 -5.546 11.063", "Si 0.007 -4.434 11.850", "Si 0.016 -4.429 14.207", "Si -5.757 -3.317 14.994", "Si -5.748 -3.311 17.351", "Si -5.780 -3.331 7.948", "Si -3.855 -2.220 8.708", "Si -3.844 -2.212 11.063", "Si -1.918 -1.100 11.850", "Si -1.909 -1.094 14.207", "Si 1.942 -9.984 14.994", "Si 1.951 -9.978 17.352", "Si 1.920 -9.999 7.949", "Si -3.855 -8.887 8.708", "Si -3.844 -8.880 11.063", "Si -1.918 -7.768 11.851", "Si -1.909 -7.762 14.208", "Si 0.017 -6.650 14.995", "Si 0.026 -6.644 17.353", "Si -1.930 -9.999 7.949", "Si -0.005 -8.887 8.708", "Si 0.006 -8.880 11.063", "Si -5.768 -7.768 11.851", "Si -5.759 -7.762 14.208", "Si -3.833 -6.650 14.994", "Si -3.823 -6.644 17.352", "H -0.006 -6.665 6.453", "H -1.930 -3.330 6.453", "H -3.855 -6.665 6.453", "H -5.780 -3.330 6.453", "H 1.920 -9.999 6.454", "H -1.930 -9.998 6.454", "Si 0.027 -2.199 18.137", "Si 0.036 -2.193 20.494", "Si -5.737 -1.082 21.279", "Si -5.728 -1.076 23.636", "Si -1.877 -9.965 24.419", "Si -3.793 0.043 26.774", "Si 0.059 -8.851 27.556", "Si 0.072 -8.848 29.909", "Si -5.708 -7.731 30.691", "Si 0.027 -8.866 18.140", "Si 0.036 -8.860 20.499", "Si -5.736 -7.748 21.285", "Si -5.727 -7.742 23.644", "Si -3.802 -6.628 24.434", "Si -3.795 -6.621 26.795", "Si -1.865 -5.514 27.585", "Si -1.857 -5.508 29.948", "Si 0.060 -4.383 30.751", "Si -3.822 -2.199 18.138", "Si -3.813 -2.193 20.495", "Si -1.887 -1.082 21.282", "Si -1.877 -1.077 23.640", "Si 0.049 0.035 24.423", "Si -7.640 0.040 26.779", "Si -3.790 -8.849 27.564", "Si -3.780 -8.844 29.920", "Si -1.847 -7.748 30.703", "Si -3.823 -8.866 18.138", "Si -3.814 -8.860 20.496", "Si -1.888 -7.747 21.283", "Si -1.880 -7.740 23.641", "Si 0.047 -6.630 24.427", "Si 0.054 -6.624 26.784", "Si -5.724 -5.508 27.575", "Si -5.722 -5.499 29.934", "Si -3.790 -4.389 30.701", "Si -5.747 -5.532 18.140", "Si -5.737 -5.526 20.498", "Si -3.812 -4.414 21.286", "Si -3.802 -4.407 23.645", "Si -1.875 -3.297 24.433", "Si -1.864 -3.292 26.794", "Si 0.060 -2.176 27.583", "Si 0.070 -2.168 29.947", "Si -5.694 -1.057 30.726", "Si -1.898 -5.532 18.139", "Si -1.889 -5.526 20.497", "Si 0.038 -4.414 21.283", "Si 0.047 -4.408 23.641", "Si -5.727 -3.295 24.429", "Si -5.719 -3.288 26.788", "Si -3.790 -2.175 27.567", "Si -3.778 -2.167 29.923", "Si -1.858 -1.057 30.725", "Si -5.698 -7.727 33.039", "Si -3.759 -6.617 33.774", "Si -3.685 -6.580 36.102", "Si -1.771 -5.510 36.978", "Si 0.057 -4.359 33.122", "Si -5.691 -3.267 33.905", "Si -5.657 -3.247 36.284", "Si -3.813 -2.191 37.391", "Si -1.832 -7.739 33.060", "Si 0.082 -6.607 33.819", "Si 0.131 -6.640 36.169", "Si -5.636 -5.533 36.928", "Si -3.797 -4.382 33.049", "Si -1.905 -3.274 33.892", "Si -1.884 -3.234 36.264", "Si 0.089 -2.148 37.009", "Si -5.691 -1.058 33.090", "Si -3.763 0.046 33.900", "Si -3.718 0.029 36.284", "Si 0.197 -8.859 37.017", "Si -1.844 -1.059 33.094", "Si -5.687 -9.938 33.853", "Si -5.587 -9.944 36.209", "Si -3.716 -8.735 37.007", "Ti -0.586 -0.309 39.536", "Ti -2.707 -4.437 39.147", "Si -2.712 -1.873 39.629", "Si -5.101 -3.691 39.613", "Si -0.558 -2.824 39.185", "Si -5.876 -1.164 39.252", "Ti -2.655 -8.363 41.724", "Ti -6.654 -2.594 41.272", "Si -4.854 -10.012 41.817", "Si -1.332 -1.685 41.790", "Si -4.432 -0.917 41.254", "Si -0.247 -9.283 41.345", "Ti 1.168 -6.425 44.039", "Ti -2.886 -0.641 43.546", "Si -1.053 -8.070 44.082", "Si -3.348 -9.769 44.020", "Si 1.274 -8.984 43.524", "Si -4.144 -7.329 43.574", "Zr 0.310 -5.311 39.357", "Ti -1.812 -9.626 38.906", "Si -1.946 -6.961 39.574", "Si -4.192 -8.703 39.385", "Si 0.236 -7.987 39.229", "Si -4.791 -6.081 39.121", "Ti -3.548 -3.344 41.760", "Ti -5.690 -7.600 41.153", "Si -5.784 -5.018 41.847", "Si -0.418 -6.718 41.718", "Si -3.459 -5.912 41.333", "Si -1.165 -4.246 41.391", "Ti 0.218 -1.408 44.049", "Ti -1.899 -5.641 43.551", "Si -2.012 -3.061 44.101", "Si -4.311 -4.776 44.015", "Si 0.306 -3.982 43.518", "Si -5.095 -2.315 43.579", "Ti -2.752 -4.484 46.304", "Ti -4.881 -8.705 45.808", "Si -4.978 -6.137 46.361", "Si 0.430 -7.817 46.277", "Si -2.671 -7.058 45.757", "Si -0.359 -5.369 45.842", "Ti -6.677 -2.555 48.571", "Ti -1.100 -6.771 48.062", "Si -1.206 -4.199 48.608", "Si -3.487 -5.871 48.545", "Si -6.575 -5.123 48.039", "Si -4.283 -3.425 48.092", "Ti -2.901 -0.594 50.855", "Ti -5.019 -4.826 50.358", "Si -5.065 -2.257 50.894", "Si 0.280 -3.978 50.807", "Si -2.795 -3.174 50.309", "Si -0.484 -1.500 50.407", "Ti -4.902 -8.685 53.062", "Ti -1.255 -2.908 52.556", "Si -1.350 -0.335 53.104", "Si -3.643 -2.025 53.033", "Si -6.732 -1.256 52.513", "Si -2.514 -9.568 52.584", "Ti -1.789 -9.484 46.308", "Ti -5.837 -3.704 45.810", "Si -5.935 -1.132 46.362", "Si -0.523 -2.824 46.286", "Si -3.621 -2.051 45.767", "Si -1.325 -0.366 45.838", "Ti -5.715 -7.554 48.572", "Ti -2.062 -1.769 48.064", "Si -0.245 -9.199 48.609", "Si -4.452 -0.869 48.546", "Si -7.538 -0.123 48.039", "Si -3.324 -8.425 48.092", "Ti -1.940 -5.597 50.854", "Ti -4.057 -9.825 50.362", "Si -4.102 -7.258 50.894", "Si 1.239 -8.982 50.807", "Si -1.833 -8.175 50.308", "Si 0.478 -6.497 50.409", "Ti -5.864 -3.684 53.062", "Ti -0.293 -7.909 52.556", "Si -0.388 -5.336 53.104", "Si -2.681 -7.026 53.033", "Si -5.769 -6.257 52.513", "Si -3.476 -4.567 52.584"]}, "run_times": ["r²SCAN relaxation in our DFT code, 21 runs (210 to 211 atoms): 219 to 488 s each on 16 vCPUs (AMD EPYC, Intel Xeon).", "search of the dopant's sites with the learned potential PET-MAD (210 atoms): 900 s on 16 vCPUs (AMD EPYC).", "r²SCAN single point in our DFT code, 19 runs (2 to 211 atoms): 3 to 726 s each on 16 vCPUs (AMD EPYC).", "HSE06 single point in our DFT code, 4 runs (210 atoms): 366 to 676 s each on 60 vCPUs (AMD EPYC, Intel Xeon).", "HSE06 single point in our DFT code, 4 runs (210 atoms): 208 to 358 s each on 32 vCPUs (AMD EPYC).", "r²SCAN relaxation in our DFT code, 3 runs (630 atoms): 634 to 1,731 s each on 60 vCPUs (AMD EPYC, Intel Xeon).", "r²SCAN single point in our DFT code, 3 runs (630 atoms): 330 to 834 s each on 60 vCPUs (AMD EPYC).", "r²SCAN band edges of a bulk crystal in our DFT code, 2 runs (2 atoms): 5 s each on 16 vCPUs (AMD EPYC).", "HSE06 band edges of a bulk crystal in our DFT code (2 atoms): 7 s on 16 vCPUs (AMD EPYC)."]}